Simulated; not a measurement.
{"step": "Mo(C6H6)2* → Mo(cyclo[CCHCHCHCHCH])(C6H6)* + H*", "abbreviations": {"C6H6": "benzene, C6H6"}, "face": "Mo(111)", "about": "Part of a network of reactions for the thermal atomic layer deposition of Mo on itself. The slab was cut from the crystal at rev-vdW-DF2's lattice (a = 3.149 Å), and is 9.7 Å thick, with its lowest 50% of atoms held. In rev-vdW-DF2 its surface energy is 8% above that of the lowest face that was tried, (110). In rev-vdW-DF2's tests of this slab with Cl, CO and an adatom, a finer k-mesh than the energies' moved an energy of adsorption by up to 0.03 eV (1.5%), a wider cell (where the site was the same) by 0.010 eV (0.6%), and more held layers by 0.06 eV (3.7%), where the percentages are of those energies' mean size.", "method": "Plane-wave PAW DFT in our DFT code. rev-vdW-DF2 made the structures and vibrations, from starts that learned potentials proposed, and r²SCAN+rVV10, optB88-vdW and RPBE are single points on those structures. optB88-vdW is close kin to rev-vdW-DF2, so their agreement shows little, and RPBE has no dispersion, so it binds large fragments too weakly. A star marks what is adsorbed. Each fragment is alone in its cell on a clean face, where a film that grows is crowded and rough. Energies are electronic, with no zero-point energy unless they say so. The slab is Mo108, with its lowest 54 atoms held, in a cell of 1.55 nm² by 30 Å, with a dipole correction. Its k-mesh is 2×2 shifted for structures and 2×2 shifted for energies, which are extrapolated from a Gaussian smearing of 0.2 eV. Each energy had a search for lower electronic states. rev-vdW-DF2's also tested for a magnet, and the other methods have spin only where it found one. Wavenumbers are with the slab held still, so by the reduced mass the stretch of a bond to one of its atoms is too low, by up to about half where that atom is much the lighter. Reactants and products are each at their lowest found, and apart, from runs that aren't among those timed here. For a metal complex that any cycle doses, a whole silane, H2, O2, O3 and N2O, that is only among the forms in which it lands from the gas. Free molecules and solids were relaxed in rev-vdW-DF2 too, in cells and meshes of their own, and each method has one cutoff for them and the slab. Atoms count as bonded within 1.22 times the sum of their covalent radii plus 0.1 Å, and hollows of different stacking aren't told apart.", "search": "The learned potential PET-MAD began 18 scans and 40 guesses with the bonds half made, and refined the lowest, which it also tried at 24 other places. Another learned potential climbed from 32 copies of the lowest tops. DFT tried 4 of the lowest paths, and a lower one may exist. Moves between sites and conformers are taken to be faster than the step. One calculator jumped between all these structures, which is the likely cause of any warning on its trajectory's energy.", "known_errors": ["Against 15 barriers of small molecules on Ru, Rh, Ir and NiAl, derived from measurements (three are those of functionals that match molecular beams, one of them RPBE), the mean absolute error was 0.41 eV (46% of the mean size) in rev-vdW-DF2, 0.50 (55%) in r²SCAN+rVV10, 0.35 (39%) in optB88-vdW and 0.16 (18%) in RPBE. On average rev-vdW-DF2 put the 7 from the gas 0.56 eV (77%) too low, the 5 splittings on the surface 0.29 eV (31%) too low and the 3 recombinations 0.28 eV (22%) too high. In rev-vdW-DF2, 29 differences between them of over 0.2 eV (0.87 on average) were 58% off, and 86% had the right sign. So rev-vdW-DF2 missed our pass mark (0.2 eV and 25%, with differences under 50% off and 85% right in sign). RPBE met it. Trends between faces are barely tested. No measured case had a halogen, a precursor or a large ligand, or was on Mo or a silicide.", "In all 26 whole reactions that were checked against tabulated enthalpies (of metal halides, carbonyls and RuO₄), all four methods put the way from the gaseous precursor to the film too far uphill, by a mean 1.6 to 1.9 eV a molecule (47% to 57% of the mean size). Their spread doesn't show this error, and how it's shared among the steps is unknown.", "A random 162 steps were searched again on PET-MAD alone, about three times as hard and from another seed. In rev-vdW-DF2 its top was over 0.1 eV lower (about 14% of a typical barrier) in 24, and that much higher in 11. Only 10 of the lower ones were converged saddles that lead to the products, and those were at most 0.5 eV lower.", "As a test of the program alone, VASP made r²SCAN+rVV10 single points on the same structures for 1099 steps of smaller fragments without spin. Its barriers differed from our DFT code's by a mean 0.004 eV (0.6% of their mean size), and by at most 0.03."], "outcome": "The top is a saddle that was converged on DFT's forces, with a negative curvature along its mode. DFT relaxations from its two sides gave the structures before and after it. Those could stop at 0.05 eV/Å, so either may be a shelf and no true minimum.", "top_above_the_reactants_eV": {"rev-vdW-DF2": 0.54, "r²SCAN+rVV10": 0.61, "optB88-vdW": 0.56, "RPBE": 0.63, "range": "0.09 eV, 15% of their mean size (0.07 eV without RPBE)"}, "top_above_the_free_molecule_eV": {"rev-vdW-DF2": -0.88, "r²SCAN+rVV10": -1.12, "optB88-vdW": -0.81, "RPBE": 0.93, "range": "2.05 eV, 219% of their mean size (0.31 eV without RPBE)", "signs": "differ, but only by RPBE's"}, "reaction_energy_eV": {"rev-vdW-DF2": -3.91, "r²SCAN+rVV10": -4.18, "optB88-vdW": -3.75, "RPBE": -2.92, "range": "1.26 eV, 34% of their mean size (0.43 eV without RPBE)", "signs": "agree"}, "rates": {"about": "By transition-state theory, at kT/h over the highest in free energy of the top and the two sides, with no tunnelling, diffusion or count of equivalent paths. Where two fragments meet, a constant is per site, and is to be multiplied by both coverages. The adsorbate's atoms vibrate harmonically on a rigid slab, with imaginary modes and those under 50 cm⁻¹ raised to that, which understates the entropy of what is loosely bound.", "°C": [200, 300, 400], "forward": {"rev-vdW-DF2_zero_point_change_to_the_top_eV": -0.15, "rev-vdW-DF2_prefactor_over_the_top_at_300_°C_per_s": "1.5e+13", "log10_rate_constant_per_s": {"rev-vdW-DF2": [8.9, 9.8, 10.3], "r²SCAN+rVV10": [8.2, 9.1, 9.8], "optB88-vdW": [8.7, 9.6, 10.2], "RPBE": [8.0, 9.0, 9.7], "range": [0.9, 0.8, 0.6], "range_without_RPBE": [0.7, 0.7, 0.5]}}, "backward": {"rev-vdW-DF2_zero_point_change_to_the_top_eV": 0.09, "rev-vdW-DF2_prefactor_over_the_top_at_300_°C_per_s": "8.9e+13", "log10_rate_constant_per_s": {"rev-vdW-DF2": [-34.4, -26.0, -20.0], "r²SCAN+rVV10": [-38.0, -29.0, -22.6], "optB88-vdW": [-33.0, -24.8, -19.0], "RPBE": [-24.8, -18.0, -13.2], "range": [13.2, 11.0, 9.4], "range_without_RPBE": [5.0, 4.2, 3.6]}}, "from_the_gas": {"about": "Of an ideal gas that is trapped at every collision, and then either leaves or takes this step, on 15 sites a nm².", "collisions_per_site_and_s_at_10_Pa": [5100.0, 4600.0, 4300.0], "log10_chance_per_collision": {"rev-vdW-DF2": [0.0, 0.0, 0.0], "r²SCAN+rVV10": [0.0, 0.0, 0.0], "optB88-vdW": [0.0, 0.0, 0.0], "RPBE": [-11.5, -10.0, -8.8], "range": [11.5, 10.0, 8.8], "range_without_RPBE": [0.0, 0.0, 0.0]}}}, "in_rev-vdW-DF2": {"apart": {"Mo(C6H6)2*": "C to 2 Mo (×2); H to 1 Mo; C to 1 Mo (×2)", "Mo(cyclo[CCHCHCHCHCH])(C6H6)*": "Mo to 7 Mo; C to 2 Mo (×4); H to 1 Mo; C to 1 Mo (×5)", "H*": "H to 2 Mo"}, "along_the_path": {"before": {"eV_against_the_top_on_the_structures_mesh": -0.51, "parting_C24–H25_Å": 1.14, "bonded": "C to 1 Mo (×2); C to 2 Mo (×2); H to 1 Mo"}, "top": {"eV_against_the_top_on_the_structures_mesh": 0.0, "parting_C24–H25_Å": 1.66, "bonded": "C to 1 Mo (×3); C to 2 Mo (×2); H to 1 Mo"}, "after": {"eV_against_the_top_on_the_structures_mesh": -1.28, "parting_C24–H25_Å": 2.96, "bonded": "C to 2 Mo (×2); C to 1 Mo (×2); H to 2 Mo"}}, "at_the_top": {"bonds_to_the_slab_Å": {"C14–Mo(s)": [2.46], "C16–Mo(s)": [2.45], "C20–Mo(s)": [2.53], "C22–Mo(s)": [2.43, 2.66], "C24–Mo(s)": [2.25, 2.26], "H25–Mo(s)": [1.77]}, "own_bonds_Å": {"Mo1–C2": 2.29, "Mo1–C4": 2.29, "C2–C4": 1.42, "Mo1–C6": 2.29, "C4–C6": 1.42, "Mo1–C8": 2.28, "C6–C8": 1.43, "Mo1–C10": 2.3, "C8–C10": 1.42, "Mo1–C12": 2.29, "C2–C12": 1.43, "C10–C12": 1.42, "Mo1–C14": 2.27, "Mo1–C16": 2.26, "C14–C16": 1.47, "Mo1–C18": 2.25, "C16–C18": 1.44, "Mo1–C20": 2.25, "C18–C20": 1.43, "Mo1–C22": 2.28, "C20–C22": 1.47, "Mo1–C24": 2.31, "C14–C24": 1.47, "C22–C24": 1.47}, "bader_charge_e": -0.77, "bader_charges_e": {"Mo1": 1.08, "C2": -0.11, "C4": -0.1, "C6": -0.11, "C8": -0.12, "C10": -0.1, "C12": -0.11, "C14": -0.27, "C16": -0.25, "C18": -0.1, "C20": -0.23, "C22": -0.29, "C24": -0.41}, "work_function_eV": {"clean": 4.27, "with_it": 3.46}, "d_band_centre_of_the_bonded_atoms_when_clean_eV": -0.12, "largest_move_of_a_slab_atom_Å": 0.22, "wavenumbers_cm-1": "930i 27 31 35 43 85 115 129 165 198 268 300 340 344 358 369 382 391 400 422 452 502 569 588 595 600 608 732 740 761 765 776 813 837 841 857 868 874 909 922 924 944 960 984 987 995 1062 1080 1113 1118 1128 1172 1249 1302 1309 1311 1368 1372 1382 1415 1419 1451 1462 1638 2944 2990 2998 3003 3074 3075 3078 3081 3088 3090 3093", "structure_Å": "Mo1 0.00 0.00 3.65; C2 -1.99 -0.14 4.76; H3 -2.98 0.02 4.34; C4 -1.26 0.95 5.31; H5 -1.69 1.95 5.31; C6 0.05 0.74 5.81; H7 0.62 1.58 6.21; C8 0.64 -0.56 5.77; H9 1.65 -0.71 6.13; C10 -0.10 -1.65 5.24; H11 0.36 -2.64 5.18; C12 -1.41 -1.44 4.74; H13 -1.96 -2.27 4.28; C14 0.61 -1.09 1.75; H15 0.56 -2.19 1.69; C16 1.79 -0.46 2.35; H17 2.60 -1.09 2.74; C18 1.78 0.94 2.65; H19 2.66 1.41 3.09; C20 0.62 1.73 2.35; H21 0.55 2.76 2.72; C22 -0.55 1.10 1.73; H23 -1.49 1.67 1.69; C24 -0.62 -0.34 1.44; H25 -2.05 -1.05 1.91; Mo(s) 2.42 -1.17 0.09; Mo(s) 0.16 2.73 0.08; Mo(s) 0.11 0.10 -0.64; Mo(s) -2.24 -1.24 0.16"}}, "notes": ["Mo(C6H6)2* is taken as it lands from the gas, with no full bond from its Mo to the slab. A form with one may be much lower, and may be the one in which it lands on another face.", "Whatever has over nine atoms other than H is in a wider cell than the rest. Each energy is taken against its own cell's clean slab.", "In RPBE the reactant lies above the free molecule at this structure, so that method's rates here mean little."], "doubts": ["Some of these results are doubtful; see the notes after them."], "notes_on_the_results": {"doubts": ["Mo(cyclo[CCHCHCHCHCH])(C6H6)* has a ring that lies on the slab, and holds its Mo by only one carbon, so it's well on the way to splitting."]}, "run_times": ["a search for a fragment's poses with the learned potential PET-MAD (133 atoms): 1,644 s on 16 vCPUs (Intel Xeon).", "a search for a step's saddles with the learned potential PET-MAD (133 atoms): 1,249 s on 16 vCPUs (AMD EPYC).", "rev-vdW-DF2 search for a saddle and its ends in our DFT code, with the learned potential PET-MAD choosing the steps, 2 runs (133 atoms): 1,621 to 4,577 s each on 16 vCPUs (AMD EPYC).", "rev-vdW-DF2 relaxation of a slab in our DFT code (108 atoms): 110 s on 16 vCPUs (AMD EPYC).", "rev-vdW-DF2 single point on a slab in our DFT code, with a search for lower electronic states, 3 runs (108 to 133 atoms): 114 to 1,089 s each on 16 vCPUs (AMD EPYC, Intel Xeon).", "r²SCAN+rVV10 single point on a slab in our DFT code, with a search for lower electronic states, 2 runs (108 to 133 atoms): 337 to 742 s each on 16 vCPUs (AMD EPYC, Intel Xeon).", "optB88-vdW single point on a slab in our DFT code, with a search for lower electronic states, 2 runs (108 to 133 atoms): 138 to 146 s each on 16 vCPUs (AMD EPYC, Intel Xeon).", "RPBE single point on a slab in our DFT code, with a search for lower electronic states, 2 runs (108 to 133 atoms): 93 to 325 s each on 16 vCPUs (AMD EPYC, Intel Xeon).", "searches for saddles and their ends with a learned potential, and not DFT (133 atoms): 33 s on one shared H100.", "rev-vdW-DF2 force constants of an adsorbate by finite differences in our DFT code, 5 runs (133 atoms): 1,302 to 5,124 s each on 16 vCPUs (AMD EPYC, Intel Xeon)."]}